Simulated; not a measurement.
{"formula": "KZnAs", "space_group": "P-6m2", "property": "electronic permittivity and Born charges", "method": {"name": "HSE06 perturbation theory, with the ions held, on the structure from r²SCAN+rVV10", "program": "dft", "known_error": "In our tests of HSE06 on 19 crystals without moments, the electronic permittivity was typically 2% from the measured one, and at worst 35% too low."}, "notes": ["The indices and the reflectance, at normal incidence, hold well below the gap and above the vibrations, and the polarisability is by Clausius and Mossotti's relation. A single permittivity is a mean over directions, and the single index and the reflectance follow from the mean electronic permittivity. The principal indices are listed lowest first, and the birefringence is their spread.", "Tensors have x along a and y in the plane of a and b, and a Born tensor is that of the atom at its site's listed position, with a row for each direction of the field.", "The structure's stability wasn't tested in HSE06.", "The remaining notes are on the crystal's structure and ground state.", "A real form can lie above another if it is made at high pressure or temperature. DFT can also misrank two forms, as r²SCAN puts rutile above anatase, and hcp Co above bcc."], "caution": "Some of these results are doubtful; see the notes after them.", "values": {"electronic_permittivity": 7.46, "refractive_index": 2.73, "principal_refractive_indices": [2.027, 3.021, 3.021], "birefringence": 0.995, "reflectance_below_the_gap": 0.215, "electronic_polarisability_Å3_per_formula_unit": 12.6, "electronic_permittivity_tensor": [[9.13, 0, 0], [0, 9.13, 0], [0, 0, 4.11]], "born_charges_e": [{"site": "K", "mean": 1.09, "tensor": [[0.94, 0, 0], [0, 0.94, 0], [0, 0, 1.38]]}, {"site": "Zn", "mean": 1.47, "tensor": [[2.27, 0, 0], [0, 2.27, 0], [0, 0, -0.14]]}, {"site": "As", "mean": -2.55, "tensor": [[-3.21, 0, 0], [0, -3.21, 0], [0, 0, -1.24]]}]}, "structure": {"cell": {"a": 4.185, "c": 5.116}, "sites": [["K", "1a", 0, 0, 0], ["Zn", "1d", "1/3", "2/3", 0.5], ["As", "1f", "2/3", "1/3", 0.5]], "relaxed_in": "r²SCAN+rVV10", "starting_structure": "a calculated one from the Materials Project"}, "ground_state": {"method": "r²SCAN+rVV10", "program": "dft", "energy_above_hull_meV_per_atom": 10, "magnetic_order": "none"}, "notes_on_the_results": {"notes": ["The DFT code puts the error of ε∞ from its k-points at 0.11, or 1.5% of its mean, which is within the 5% that we allow.", "Where the gap without exact exchange is narrow or closed, as it is here, HSE06's electronic permittivity can be far off.", "The remaining notes are on the crystal's structure and ground state.", "The crystal lies 10 meV per atom above another structure of this formula, a measured one (COD 7221178) in space group P6_3/mmc.", "At its size, the gap in r²SCAN+rVV10 is typically 20 to 40% too narrow, by our tests, and can be under half the real one."]}, "run_times": {"this_property": ["HSE06 single point (3 atoms, 135 k-points): 9 s on 16 vCPUs (AMD EPYC).", "HSE06 DFPT permittivity and Born charges with their ground state (3 atoms, 135 k-points, 3,328-point k-mesh for the field's response in a reduced basis, 3×3×3 k-mesh for the exact exchange in that response): 15 min on 16 vCPUs (Intel Xeon).", "Together these used 4.0 vCPU-hours."]}}